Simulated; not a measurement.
{"formula": "Ti2Pt3Zn", "space_group": "C2/m", "property": "Bader charges", "method": {"name": "r²SCAN, with Bader's analysis of the density", "program": "our DFT code", "known_error": "In our tests on over 100 crystals, our DFT code's and VASP's mean charges of an element differed by 0.01 e in the median, and by about 0.3 e at most, in perchlorates, where our DFT code's match a calculation with all the electrons."}, "notes": ["Sites are numbered by element in the order of the structure's list, and are given only where an element's atoms differ by 0.05 e or more.", "A Bader charge is not an oxidation state: in a salt it's usually smaller, and in an alloy it also counts how the atoms share the space.", "Our own script averages the atoms' charges, and gives any maximum of the density on a bond between two like atoms of a non-metal or metalloid to those atoms.", "Electrons between the atoms, as in an electride, count as an atom's unless the density has a maximum there.", "The values leave out spin–orbit coupling.", "The remaining notes are on the crystal's structure and ground state.", "r²SCAN can give a metal moments that are too large, or that the real one lacks, and can choose the wrong order."], "values": {"mean_charges_e": {"Ti": 1.5, "Pt": -1.13, "Zn": 0.4}, "charges_of_unlike_sites_e": {"Ti1": 1.59, "Ti2": 1.39, "Ti3": 1.51, "Pt1": -1.1, "Pt2": -1.3, "Pt3": -0.99}, "mean_basin_volumes_Å3": {"Ti": 9.4, "Pt": 19.8, "Zn": 11.3}}, "structure": {"cell": {"a": 8.557, "b": 3.954, "c": 10.999, "beta": 105.76}, "sites": [["Ti", "2a", 0, 0, 0], ["Ti", "2c", 0, 0, 0.5], ["Ti", "4i", 0.3349, 0, 0.331], ["Pt", "4i", 0.0039, 0, 0.2478], ["Pt", "4i", 0.3333, 0, 0.5831], ["Pt", "4i", 0.335, 0, 0.0813], ["Zn", "4i", 0.3311, 0, 0.8322]], "relaxed_in": "r²SCAN", "starting_structure": "a calculated one from the Alexandria database"}, "ground_state": {"method": "r²SCAN", "program": "our DFT code", "energy_above_hull_meV_per_atom": 26, "magnetic_order": "antiferromagnetic"}, "run_times": {"this_property": ["Our DFT code, r²SCAN single point with Bader charges (24 atoms, 270 k-points, spin-polarised): 2.0 min on 16 vCPUs (AMD EPYC)."]}}